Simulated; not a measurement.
{"film": "amorphous In–Ga–Zn oxide (In:Ga:Zn = 1:1:2)", "defect": "one added H", "method": "Plane-wave PAW DFT in VASP 6.6.1, with the potentials In_d, Ga_d_GW, Zn, O and H, at 450 eV, in a periodic amorphous cell of about 72 metal atoms, made self-consistent at the one k-point (¼, ¼, ¼). Each run begins with a rough one in PBEsol, which in a charged cell gives a BRMIX warning, as it starts from neutral atoms. Every run is a single point at a structure that r²SCAN relaxed in our DFT code, in a cell that a learned potential had quenched. A defect's structure is a minimum from a search about one site. It needn't be the lowest there, nor its charge the stable one. The cell has one defect for about 100 O, and a uniform background cancels any charge. Its O are matched to the perfect film's by the least movement, which also names any vacant site, and a distance from the defect is from the nearest of that site and its H. r²SCAN and LAK are meta-GGAs, and HSE06 is a screened hybrid. A shift is a core electron's binding energy, as XPS sees it, less its element's mean in the perfect cell. An initial-state shift has no hole, and is that of the depth of r²SCAN's 1s level, for the metals too. A shift with the hole comes from the cost in total energy of taking an electron from one atom's O 1s, In 3d, Ga 2p or Zn 2p shell and out of the cell, while the valence electrons relax, without spin, and the atoms and the other core electrons are held. That cost less the 1s level's depth is set against its mean over eight O, or two atoms of that metal, drawn at random from the perfect cell, and the difference is added to the initial-state shift. A defect's cell is aligned with the perfect one on the levels of the half of the atoms that lie furthest from the defect. The atoms described are any hydroxyl's O, the nearest metal to any H on metal and, where electrons are trapped, the nearby metal or pair of metals whose spheres gain most s electrons in r²SCAN. Beside an H, those must also match the metals that hold the electrons in our DFT code. If that leaves no O or no metal, the most changed one is added, which is that within 4 Å whose 1s level the defect moves most, up or down. In, Ga and Zn count as bonded to O within 2.65, 2.35 and 2.5 Å, and to H within 2.45, 2.2 and 2.25, and H to O within 1.3.", "film's_making": "The film is modelled by 8 cubic, periodic and stoichiometric cells of 162 atoms, with no surface and no hydrogen of their own. A learned potential cooled each from a melt, at 30 K/ps from 1,900 to 700 K, at no pressure. Most compositions were cooled more slowly, but those like this one then tend to crystallise. r²SCAN relaxed the cells to zero pressure, though a cube keeps a shear stress of about 1 GPa, and aged them: it put a vacancy (neutral, and +2) or a proton at each O, or a hydride beside each metal atom, relaxed, undid that and relaxed again, and kept any form that was over 0.04 eV lower with no O–O or metal–metal bond. A wider search can still find lower ones. A sputtered or ALD film isn't made so, and its structure may differ.", "known_errors": "An initial-state shift can have the wrong sign beside a defect: in our first 450 or so defects, r²SCAN's hole added 0.4 to 1.0 eV at a hydroxyl, and took 0.3 to 1.0 eV from a metal with trapped electrons, 0.2 ± 0.1 from a hydride's metal and 0.1 ± 0.2 from an O beside a vacancy. Beside a charged defect that was alone, with no free carriers, the shifts would be roughly 0.2 eV higher for each positive charge and lower for each negative one, which can be 100% of them, and that isn't added. The few drawn atoms leave the zero of the shifts with a hole unsure by about 0.04 eV, or 8% of a shift of 0.5 eV. In five defects' cells, a cutoff of 600 eV or four k-points moved r²SCAN's shifts by at most 0.01 eV, or 2% of their mean size. Between gases, such shifts were within about 5% of those of PySCF with all electrons, though each metal had only two or three gases. No larger cell was tried, and no second code has repeated a film.", "lab_check": "Against hydroxyls' measured O 1s shifts in eight crystalline hydroxides and oxyhydroxides, r²SCAN's were 14% (0.16 eV) off on average, mostly too small, which passes our bar of 25%. LAK's and HSE06's were 12% off. In amorphous InGaZnO₄, ZnGa₂O₄ and ZnAl₂O₄, seven separations of O 1s from a metal's line, less the same in that metal's own oxide, were 92% (0.23 eV) off in r²SCAN, which misses that bar, though the sources themselves scatter by 0.1 to 0.3 eV. The shifts of metal–metal bonds in GaSe and InSe had the right sign and were 33% too small, but are too few for a test. No shift at a vacancy or a hydride was checked.", "series": "XPS shifts: added H atoms in amorphous In–Ga–Zn oxide (In:Ga:Zn = 1:1:2)", "cell": {"name": "cell 3, site 109", "atoms_with_no_defect": "In18 Ga18 Zn36 O90", "side_Å": 12.61, "film's_density_g/cm³": 5.67}, "charge": "−1", "hydrogen_is": "a hydroxyl", "atoms_within_4_Å_of_the_defect_or_described_below,_by_their_numbers_in_this_cell,_xyz_in_Å": "H 162: 0.00 0.00 0.00; O 144: -0.47 0.75 0.44; O 74: 0.73 -1.20 -1.43; Zn 65: -2.32 0.65 -0.25; Zn 60: -0.14 0.31 2.41; Zn 50: 1.53 0.50 -1.89; O 80: -2.20 -1.26 -0.78; O 111: 1.69 -0.20 2.17; Ga 25: -0.93 -1.55 -2.11; O 109: 0.36 2.09 -2.00; O 112: -0.07 -2.84 0.82; In 7: -0.12 2.98 -0.05; Zn 46: 1.56 -2.05 1.60; O 155: -1.61 -0.91 2.53; O 117: 3.03 0.68 -0.70; In 14: 3.03 1.18 1.30; O 129: 1.47 2.89 1.48; Zn 67: 2.31 -2.51 -1.20; Ga 31: -1.59 -2.72 1.86; O 128: -1.29 -0.39 -3.54; O 148: -2.84 1.78 -1.77; Zn 68: -0.16 -3.82 -0.82; Zn 40: -2.58 3.05 1.58", "about_this_form": ["In r²SCAN this form's highest filled level lies over the conduction edge or within 0.3 eV of it, so in a larger cell the band may take its electrons.", "Its H is bonded as at charge +1, and metals nearby trap the two further electrons. Except in Ga-rich films with no In, such forms nearly always lie over their site's form at +1 in HSE06, even with the Fermi level at the conduction edge."], "atoms": [{"line": "O 1s of atom 144", "is": "a hydroxyl's O", "neighbours_(and_how_many_O_each_metal_has)": "Zn at 1.97 Å (4 O), Zn at 2.05 Å (4 O), In at 2.31 Å (5 O); H at 0.986 Å", "from_the_defect_Å": 0.99, "in_the_perfect_film": "Zn at 1.95 Å (5 O), Zn at 1.99 Å (4 O), In at 2.10 Å (5 O), Zn at 2.12 Å (4 O)", "moved_from_there_Å": 1.49, "initial-state_shift_in_r²SCAN_eV": 0.61, "of_which_the_change_from_the_perfect_film_eV": 0.19, "shift_with_the_hole_eV": {"r²SCAN": 1.0, "LAK": 1.09, "HSE06": 0.97}}, {"line": "In 3d of atom 7", "is": "a metal with a share of the trapped electrons", "neighbours": "O at 2.20, 2.21, 2.31, 2.34 and 2.39 Å; nearest metal Zn at 2.95 Å", "from_the_defect_Å": 2.98, "in_the_perfect_film": "O at 2.10, 2.11, 2.15, 2.17 and 2.19 Å; nearest metal Zn at 3.08 Å", "moved_from_there_Å": 0.28, "s_electrons_gained_in_r²SCAN": 0.09, "initial-state_shift_in_r²SCAN_eV": 0.41, "of_which_the_change_from_the_perfect_film_eV": 0.08, "shift_with_the_hole_eV": {"r²SCAN": -0.27, "LAK": -0.25, "HSE06": -0.38}}, {"line": "Zn 2p of atom 40", "is": "a metal with a share of the trapped electrons", "neighbours": "O at 1.98, 2.00 and 2.12 Å; nearest metal Zn at 2.74 Å", "from_the_defect_Å": 4.29, "in_the_perfect_film": "O at 1.94, 1.95, 1.99 and 2.04 Å; nearest metal Zn at 2.83 Å", "moved_from_there_Å": 0.2, "s_electrons_gained_in_r²SCAN": 0.06, "initial-state_shift_in_r²SCAN_eV": 0.74, "of_which_the_change_from_the_perfect_film_eV": 0.58, "shift_with_the_hole_eV": {"r²SCAN": -0.22, "LAK": -0.3, "HSE06": -0.27}}], "other_atoms_within_4_Å": {"columns": "the atom (and its neighbours), its distance from the defect in Å, its initial-state shift in r²SCAN, and the change in that from the perfect film, in eV", "rows": ["O 74 (GaZn2) 2.01 -0.49 0.17", "Zn 65 (4 O, was 5 O) 2.42 0.52 0.34", "Zn 60 (4 O) 2.44 -0.26 0.08", "Zn 50 (4 O) 2.48 -0.52 0.09", "O 80 (Ga2Zn) 2.65 -0.32 -0.08", "O 111 (InZn3, was InZn2) 2.76 -0.65 0.02", "Ga 25 (4 O) 2.78 -0.36 0.09", "O 109 (In2Zn2) 2.92 0.04 -0.25", "O 112 (GaZn2) 2.95 -0.54 0.14", "Zn 46 (4 O) 3.03 -0.44 0.10", "O 155 (InGaZn2) 3.13 -0.48 0.10", "O 117 (In2Zn) 3.18 -0.65 -0.03", "In 14 (6 O) 3.50 -0.62 0.02", "O 129 (In4) 3.57 -0.02 -0.15", "Zn 67 (4 O) 3.61 -0.50 0.10", "Ga 31 (5 O) 3.65 -0.33 0.03", "O 128 (In2Ga) 3.79 0.21 0.03", "O 148 (In2Zn2) 3.79 0.23 0.16", "Zn 68 (4 O) 3.91 -0.10 0.06"]}, "initial-state_shifts_in_r²SCAN_of_the_cell's_89_O_other_than_a_hydroxyl's": {"mean_change_from_the_perfect_film_of_the_10_within_4_Å_eV": 0.01, "greatest_eV": {"here": 0.82, "at_the_same_sites_in_the_perfect_film": 0.84}, "number_over_+0.8_eV": {"here": 1, "at_the_same_sites_in_the_perfect_film": 1}}, "rough_addition_to_the_shifts_beside_the_defect_if_it_were_alone,_with_no_background_or_free_carriers,_as_a_point_charge_in_the_film's_calculated_static_permittivity_eV": -0.24, "mean_seconds_for_one_hole_on_16_vCPUs,_with_the_last_two_starting_from_r²SCAN's_orbitals": {"the start in PBEsol": 233, "r²SCAN": 423, "LAK": 551, "HSE06": 2738}, "run_times": ["r²SCAN ground state, with core levels and field gradients, in VASP, 2 runs (162 to 163 atoms): 491 to 613 s each on 16 vCPUs (AMD EPYC, Intel Xeon).", "single points with a core hole in r²SCAN, then LAK, then HSE06, in VASP, 3 runs (163 atoms): 3,238 to 4,457 s each on 16 vCPUs (AMD EPYC, Intel Xeon).", "LAK ground state, with core levels and field gradients, in VASP (163 atoms): 724 s on 16 vCPUs (Intel Xeon).", "HSE06 ground state, with core levels and field gradients, in VASP (163 atoms): 2,918 s on 16 vCPUs (Intel Xeon)."]}